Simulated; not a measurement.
{"formula": "Cd3ZnTe4", "space_group": "I-42m", "property": "point defect", "of": {"defect": "Li on Cd's site", "site": ["Cd", "2a", 0, 0, 0]}, "method": {"name": "r²SCAN+rVV10 supercell at one k-point, searched from several starting structures in PBEsol, corrected for its size, and set against HSE06's band edges", "program": "VASP 6.6.1, with our DFT code for the band edges and the permittivity, and pydefect 0.10.1 for the correction", "known_error": "Twenty-four acceptors' levels were 0.26 eV from measured ones on average, and mostly too deep; formation energies were 0.5 eV off for Schottky and Frenkel pairs, nearly all in halides, and a like calculation of neutral oxygen vacancies was 0.8 eV off."}, "notes": ["Charges from +1 to −1 were calculated, in a supercell of 48 atoms whose images lie 12.0 Å apart. There, at one mean-value k-point, away from Γ, VASP relaxed seven defect structures with PBEsol, and then, with r²SCAN+rVV10, the best at each charge that the defect held. A relaxation stops, often at its first step in the second functional, once it is predicted to gain under 4 meV more in the first or 8 meV in the second, and that gain is counted. One that runs out of steps may have up to 50 meV left. The size correction (after Kumagai and Oba) uses a static permittivity of 10.4 to 10.5 by axis. Of two sites it is on the one that is lowest at a charge of −1, by 0.03 eV in PBEsol. Its other charges were started only there, and on another site its levels may differ.", "Only the nearest neighbours are listed, so longer bonds may be left out.", "The remaining notes are on the crystal's structure and ground state.", "The gap in r²SCAN+rVV10 is typically 20 to 30% too narrow, by our tests.", "With spin–orbit coupling a gap in r²SCAN+rVV10 is usually too narrow, so it needn't be nearer the real one than the gap without."], "values": {"host_band_gap_eV": 1.71, "stable_charges": [0, -1], "transition_levels": [{"charges": "0/-1", "above_valence_band_eV": 0.06, "below_conduction_band_eV": 1.65, "kind": "shallow acceptor"}], "formation_energy_with_fermi_level_at_valence_band_top_eV": {"0": 0.88, "-1": 0.94}, "formation_energy_with_fermi_level_in_mid_gap_eV": 0.08, "growth_for_these_energies": {"favours_the_defect": "most", "chemical_potentials_from_elements_at_0_K_eV": {"Li": -1.77, "Cd": -1.03}, "in_equilibrium_with": ["elemental Te", "solid ZnTe from the Materials Project", "solid Li₂Te from the Materials Project"]}}, "structure": {"cell": {"a": 6.409, "c": 12.79}, "sites": [["Cd", "2a", 0, 0, 0], ["Cd", "4d", 0, 0.5, 0.25], ["Zn", "2b", 0, 0, 0.5], ["Te", "8i", 0.2377, 0.2377, 0.3803]], "relaxed_in": "r²SCAN+rVV10", "starting_structure": "a calculated one from the Alexandria database"}, "ground_state": {"method": "r²SCAN+rVV10", "program": "our DFT code", "energy_above_hull_meV_per_atom": 4, "magnetic_order": "none"}, "notes_on_the_results": {"notes": ["Aligned by the mean electrostatic potential, HSE06's valence-band top lies 0.23 eV below r²SCAN+rVV10's, and its conduction-band bottom 0.19 eV above r²SCAN+rVV10's, whose gap is 1.29 eV with the supercell's settings. These values leave out spin–orbit coupling, which narrows the ground state's gap by 0.27 eV. Unless it is said below, a deep level stays put while those edges move, so its depth changes by that edge's shift.", "The level (0/−1) is shallow: no deeper state of its hole was found by a search that began in PBEsol, and a hydrogen-like model with a calculated band mass of 0.5 free-electron masses binds it by roughly 0.062 eV.", "At a charge of −1, it has 4 Te at 2.74 Å, where Cd had 4 Te at 2.83 Å.", "These energies put the crystal 4 meV per atom above its competing phases of other formulas, which is within the functional's error, so it is taken as level with them, which narrows the chemical potentials' range or fixes them.", "With the Fermi level less than 0.77 eV below the conduction-band bottom its energy is below zero, so it would form until it had pushed the Fermi level back."]}, "run_times": {"this_property": ["Our DFT code, r²SCAN single point, 2 runs (8 atoms): 5 s (32 k-points) and 12 s (147 k-points) on 4 vCPUs (Intel Xeon).", "Our DFT code, r²SCAN single point with band energies, 3 runs (8 atoms): from 6 s (32 k-points, bands at 3 k-points) to 19 s (32 k-points, bands at 39 k-points) on 4 vCPUs, summing to 40 s.", "Our DFT code, HSE06 single point (8 atoms, 75 k-points): 46 s on 16 vCPUs (Intel Xeon).", "Our DFT code, r²SCAN DFPT Γ-point phonons, permittivity and Born charges with their ground state (8 atoms, 5×5×5 k-mesh, 7×7×7 k-mesh for the density and further k-points of its own for the field's response): 4.1 min on 4 vCPUs (Intel Xeon 6975P-C).", "pydefect, finite-size charge corrections, 6 runs: 2 to 4 s each on 4 vCPUs, summing to 19 s.", "Its runs, timed or not, include those on the perfect crystal, and any on an element, but not those behind its hull of competing phases."]}}